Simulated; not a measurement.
{"formula": "Na2PbVCl8", "space_group": "P2/m", "property": "relaxed structure and formation energy", "method": {"name": "r²SCAN+U+rVV10 (U = 1 eV on V)", "program": "dft", "known_error": "On oxides and halides with a U in our tests, it missed measured formation enthalpies by 0.03 eV per atom and volumes by 2% on average. Its competing phases and elements may have used any of our builds. Put on one zero, their energies agreed within 0.13 meV per atom in nine of ten, but about one magnetic run in fifty ended in another state."}, "notes": ["The values with spin–orbit coupling rest on a further run, with no atom moved and the spins started along c. All the others leave it out. In our tests on four compounds of Pb, formation energies lay 0.12 eV per atom below measured enthalpies on average without the coupling, and 0.03 below with it.", "The hull is built from a list of measured and predicted phases of these elements, in the same method. Most of those were relaxed by a learned potential and then loosely by DFT, which in a few left the potential's cell as it was.", "The energies of the metals with a U, and of O₂, F₂ and Cl₂, each have a shift that is fitted to measured formation enthalpies.", "A label such as Cl1 counts that element's sites, in the structure's order.", "The formation energy is relative to bcc Na, fcc Pb, V's fitted energy and Cl₂'s fitted energy.", "Our list of phases has no other structure of this formula, so none was compared.", "Its gap is called direct or indirect in the zone of the magnetic cell, which is twice as large as the crystal's primitive cell and folds its bands.", "In our tests on five chlorides and bromides, the gap in r²SCAN with a U was up to 1.5 eV too narrow.", "r²SCAN+U+rVV10 can choose the wrong magnetic order, or give one to a crystal that really has none."], "caution": "Some of these results are doubtful; see the notes after them.", "values": {"formation_energy_eV_per_atom": -1.501, "energy_above_hull_meV_per_atom": 62, "band_gap_eV": 0.21, "gap_is_direct": true, "least_direct_gap_eV": 0.21, "density_g_per_cm3": 3.25, "volume_Å3_per_atom": 25.0, "magnetic_order": "antiferromagnetic", "kind_of_order_is_decided_in_this_method": true, "net_moment_μB_per_formula_unit": 0.0, "formation_energy_with_spin_orbit_eV_per_atom": -1.477, "band_gap_with_spin_orbit_eV": 0.22, "dimensions_of_bonding": 3, "is_polar": false, "nearest_neighbours_Å": {"V–Cl": 2.34, "Pb–Cl": 2.67, "Na–Cl": 2.69}, "neighbours": {"Na": "6 Cl (2 at 2.69, 2 at 2.72 and 2 at 2.81 Å) [NaCl₆ octahedron, angles 76 to 95°]", "Pb": "6 Cl (2 at 2.67 and 4 at 2.81 Å) [PbCl₆ octahedron, angles 72 to 108°]", "V": "6 Cl (2 at 2.34 and 4 at 2.39 Å) [VCl₆ octahedron]", "Cl1": "1 Pb at 2.67 Å and 2 Na at 2.69 Å", "Cl2": "1 V at 2.34 Å and 2 Na at 2.72 Å", "Cl3": "1 V at 2.39 Å, 1 Pb at 2.81 Å and 1 Na at 2.81 Å"}, "shortest_distances_of_other_pairs_Å": {"Na–Na": 3.72, "Pb–V": 3.98}, "lowest_mixture_of_other_formulas": [{"formula": "Na2VCl6", "space_group": "P2_1/c", "share_of_atoms": 0.75, "formation_energy_eV_per_atom": -1.621, "structure_is_from": "Alexandria"}, {"formula": "PbCl2", "space_group": "Pnma", "share_of_atoms": 0.25, "formation_energy_eV_per_atom": -1.389, "structure_is_from": "the Materials Project"}], "energy_above_that_mixture_meV_per_atom": 62}, "structure": {"cell": {"a": 5.963, "b": 7.969, "c": 6.316, "beta": 91.81}, "sites": [["Na", "2i", 0, 0.2666, 0], ["Pb", "1g", 0.5, 0, 0.5], ["V", "1h", 0.5, 0.5, 0.5], ["Cl", "2m", 0.2235, 0, 0.1599], ["Cl", "2n", 0.2707, 0.5, 0.1926], ["Cl", "4o", 0.2743, 0.2849, 0.6467]], "relaxed_in": "r²SCAN+U+rVV10 (U = 1 eV on V)", "before_relaxation": {"source": "a calculated one from the Alexandria database", "space_group": "P2/m", "cell": {"a": 6.241, "b": 8.254, "c": 6.477, "beta": 91.35}, "sites": [["Na", "2i", 0, 0.2534, 0], ["Pb", "1g", 0.5, 0, 0.5], ["V", "1h", 0.5, 0.5, 0.5], ["Cl", "2m", 0.2187, 0, 0.1642], ["Cl", "2n", 0.2701, 0.5, 0.2135], ["Cl", "4o", 0.2916, 0.2977, 0.6524]]}}, "notes_on_the_results": {"notes": ["DFT reaches this structure both by itself and after a learned potential has taken the relaxation's first steps. No distortion of lower symmetry was looked for, except any that an order of spins or orbitals brings, so the crystal may be unstable against one.", "Through its 6 Cl, Na shares edges with 2 Na, and corners with 4 Pb and 4 V. Through its 6 Cl, Pb shares edges with 2 V, and corners with 8 Na. Through its 6 Cl, V shares edges with 2 Pb, and corners with 8 Na.", "Occupations of the d shells' natural orbitals, out of 1 for each spin, with U = 1 eV on V: V, majority 0.99, 0.82, 0.32, 0.29, 0.18 and minority 0.26, 0.24, 0.11, 0.08 × 2.", "The electrons with a U may settle in several states, and this is the lowest that a search found in this cell.", "Spin–orbit coupling changes the gap by at most a third, and on average narrows the direct gaps by under a third of the least one, so the bands are taken not to be inverted by it."]}, "run_times": {"relaxation_and_ground_state": ["The learned potential PET-OMat, first guess at the structure, which DFT may not use (12 atoms): 13 s on 4 vCPUs (AMD EPYC).", "r²SCAN+U+rVV10 single point, 7 runs (12 atoms, 36 k-points, spin-polarised): 12 to 22 s each on 4 vCPUs (AMD EPYC), summing to 1.9 min.", "r²SCAN+U+rVV10 single point, 3 runs: from 4 s (12 atoms, 64 k-points, light settings) to 13 s (12 atoms, 192 k-points, spin-polarised) on 16 vCPUs (AMD EPYC), summing to 26 s.", "r²SCAN+U+rVV10 search for the lowest filling of the orbitals, 3 runs (spin-polarised, light settings): from 36 s (24 atoms, 4 k-points) to 4.0 min (12 atoms, 8 k-points) on 4 vCPUs (AMD EPYC), summing to 5.6 min.", "r²SCAN+U+rVV10 relaxation, 7 runs (spin-polarised): from 14 s (12 atoms, 54 k-points, 2 steps) to 1.7 min (24 atoms, 140 k-points, 7 steps) on 16 vCPUs, summing to 5.1 min.", "r²SCAN+U+rVV10 single point (12 atoms, 36 k-points, spin-polarised): 28 s on 4 vCPUs (AMD EPYC).", "r²SCAN+U+rVV10 single point, 9 runs (spin-polarised, light settings): from 17 s (12 atoms, 64 k-points) to 27 s (24 atoms, 32 k-points) on 16 vCPUs (AMD EPYC), summing to 3.4 min.", "r²SCAN+U+rVV10 single point with band energies, 5 runs (24 atoms, spin-polarised): from 9 s (24 k-points, bands at 11 k-points) to 47 s (140 k-points, bands at 155 k-points) on 16 vCPUs (AMD EPYC), summing to 2.8 min.", "r²SCAN+U+rVV10+SOC single point with band energies, 2 runs (24 atoms, 24 k-points): 28 s (bands at 11 k-points) and 32 s (with a search for the band edges over many further k-points) on 16 vCPUs (AMD EPYC).", "Together these used 3.9 vCPU-hours."]}}